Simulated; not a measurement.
{"formula": "Ba2PtBi5", "space_group": "I4mm", "property": "relaxed structure and formation energy", "method": {"name": "r²SCAN+rVV10", "program": "dft"}, "notes": ["The values with spin–orbit coupling rest on a further run, with no atom moved. All the others leave it out.", "The hull is built from a list of measured and predicted phases of these elements, in the same method. Most of those were relaxed by a learned potential and then loosely by DFT, which in a few left the potential's cell as it was.", "In our tests the cohesive energies of 22 transition metals missed by 0.4 eV per atom on average, and a compound carries its elements' errors in proportion.", "Without spin–orbit coupling, which lowers free atoms of Tl, Pb, Bi and Po, the cohesive energy is too high.", "The states at the Fermi level are averaged over about 0.1 eV.", "A label such as Bi1 counts that element's sites, in the structure's order.", "The formation energy is relative to bcc Ba, fcc Pt and rhombohedral Bi.", "Our list of phases has no other structure of this formula, so none was compared."], "values": {"formation_energy_eV_per_atom": -0.571, "energy_above_hull_meV_per_atom": 129, "cohesive_energy_eV_per_atom": 3.48, "band_gap_eV": 0.0, "states_at_fermi_level_per_eV_per_atom": 0.38, "unenhanced_sommerfeld_coefficient_mJ_per_K2_per_mol_of_atoms": 0.89, "density_g_per_cm3": 9.19, "volume_Å3_per_atom": 34.21, "magnetic_order": "none", "formation_energy_with_spin_orbit_eV_per_atom": -0.562, "band_gap_with_spin_orbit_eV": 0.0, "states_at_fermi_level_with_spin_orbit_per_eV_per_atom": 0.46, "dimensions_of_bonding": 3, "is_polar": true, "nearest_neighbours_Å": {"Pt–Bi": 2.74, "Ba–Bi": 3.59}, "neighbours": {"Ba": "10 Bi (2 at 3.59, 4 at 3.67 and 4 at 3.72 Å) and 2 Pt at 4.06 Å", "Pt": "5 Bi (4 at 2.74 and 1 at 3.00 Å) and 4 Ba at 4.06 Å", "Bi1": "1 Pt at 3.00 Å, 4 Bi at 3.49 Å and 4 Ba at 3.59 Å", "Bi2": "1 Pt at 2.74 Å, 3 Bi (2 at 3.39 and 1 at 3.49 Å) and 4 Ba (2 at 3.67 and 2 at 3.72 Å)"}, "lowest_mixture_of_other_formulas": [{"formula": "BaBi2", "space_group": "P2_1/m", "share_of_atoms": 0.562, "formation_energy_eV_per_atom": -0.817, "structure_is_by_analogy": true}, {"formula": "BaPtBi2", "space_group": "Cmcm", "share_of_atoms": 0.25, "formation_energy_eV_per_atom": -0.758, "structure_is_by_analogy": true}, {"formula": "PtBi2", "space_group": "Pbca", "share_of_atoms": 0.188, "formation_energy_eV_per_atom": -0.274, "structure_is_from": "the Materials Project"}], "energy_above_that_mixture_meV_per_atom": 129}, "structure": {"cell": {"a": 7.123, "c": 10.788}, "sites": [["Ba", "4b", 0, 0.5, 0], ["Pt", "2a", 0, 0, 0.1801], ["Bi", "2a", 0, 0, 0.4579], ["Bi", "8c", 0.2376, 0.2376, 0.7467]], "relaxed_in": "r²SCAN+rVV10", "before_relaxation": {"source": "a calculated one from the Alexandria database", "space_group": "I4mm", "cell": {"a": 7.193, "c": 10.975}, "sites": [["Ba", "4b", 0, 0.5, 0], ["Pt", "2a", 0, 0, 0.181], ["Bi", "2a", 0, 0, 0.4641], ["Bi", "8c", 0.2378, 0.2378, 0.7462]]}}, "notes_on_the_results": {"notes": ["DFT reaches this structure both by itself and after a learned potential has taken the relaxation's first steps. No distortion of lower symmetry was looked for, except any that an order of spins or orbitals brings, so the crystal may be unstable against one.", "No moments survive from a start with parallel spins."], "on_the_method": {"known_error": "On compounds with a large volume per atom in our tests, it missed measured formation enthalpies by 0.06 eV per atom and volumes by 1.7% on average. Its competing phases and elements may have used any of our builds. Put on one zero, their energies agreed within 0.13 meV per atom in nine of ten, but about one magnetic run in fifty ended in another state."}}, "run_times": {"relaxation_and_ground_state": ["The learned potential PET-MAD, first guess at the structure, which DFT may not use (8 atoms): 14 s on 4 vCPUs (Intel Xeon).", "r²SCAN+rVV10 single point, 5 runs (8 atoms): from 14 s (5×5×5 k-mesh, light settings) to 25 s (7×7×7 k-mesh) on 4 vCPUs, summing to 99 s.", "r²SCAN+rVV10 relaxation (8 atoms, 144 k-points, 8 steps): 16 s on 16 vCPUs (AMD EPYC).", "r²SCAN+rVV10 relaxation (8 atoms, 75 k-points, 5 steps): 19 s on 4 vCPUs (Intel Xeon).", "r²SCAN+rVV10 single point with band energies (8 atoms, 200 k-points, bands at 94 k-points): 15 s on 16 vCPUs (AMD EPYC).", "r²SCAN+rVV10 single point with density of states (8 atoms, 75 k-points, 600-point k-mesh for the density of states): 30 s on 4 vCPUs (Intel Xeon).", "r²SCAN+rVV10+SOC single point with density of states (8 atoms, 75 k-points, 600-point k-mesh for the density of states): 22 s on 16 vCPUs (AMD EPYC).", "Together these used 25 vCPU-minutes."]}}